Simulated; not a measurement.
{"formula": "MoFe4Ni", "space_group": "F-43m", "property": "plasma frequency and Fermi velocity", "method": {"name": "r²SCAN", "program": "The DFT code and BoltzTraP2 26.3.1", "known_error": "In our tests on 28 metals, its plasma frequencies missed the measured ones by 13% in the median and were mostly too high, most of all in the magnets Fe and FeSn, at 1.7 and 2.6 times the measured."}, "notes": ["BoltzTraP2 interpolated the bands from 256 irreducible k-points. The sums over the Fermi surface are at 300 K, without spin–orbit coupling. The plasma frequency is Drude's, unscreened. All electrons are taken to have one mean free path λ, which isn't calculated. Correlations that make electrons heavier are left out.", "These are the figures of the magnetic order that is given, and can change much with that order.", "The remaining notes are on the crystal's structure and ground state.", "r²SCAN puts the magnetic metals Cr, Fe and Co too low in energy beside many of their compounds, so one that has been made can seem unstable, most of all where that element is among its competing phases.", "r²SCAN can give a metal moments that are too large, or that the real one lacks, and can choose the wrong order."], "values": {"plasma_frequency_eV": 3.37, "rms_fermi_velocity_1e5_m_per_s": 2.57, "resistivity_times_mean_free_path_1e-16_ohm_m2": 12.5, "spin_polarisation_of_current_percent": -30}, "structure": {"cell": {"a": 6.616}, "sites": [["Mo", "4a", 0, 0, 0], ["Fe", "16e", 0.625, 0.625, 0.625], ["Ni", "4c", 0.25, 0.25, 0.25]], "relaxed_in": "r²SCAN", "starting_structure": "a calculated one from the Alexandria database"}, "ground_state": {"method": "r²SCAN", "program": "dft", "energy_above_hull_meV_per_atom": 235, "magnetic_order": "ferrimagnetic"}, "notes_on_the_results": {"notes": ["The mean plasma frequency is 1.99 eV for the majority spin and 2.72 eV for the minority spin, which add in squares. In these sums the two spins have 0.24 and 0.55 states per eV and atom, with root-mean-square velocities of 2.74 and 2.50 × 10⁵ m/s. With one relaxation time, the current's spin polarisation is 30%, in favour of the minority spin."]}, "run_times": {"this_property": ["r²SCAN single point with band energies, 2 runs (6 atoms, 11×11×11 k-mesh, spin-polarised): 22 s (bands at 45 k-points) and 26 s (bands at 104 k-points) on 4 vCPUs (AMD EPYC).", "r²SCAN single point with band energies, 3 runs (6 atoms, 11×11×11 k-mesh, spin-polarised): from 14 s (bands at 256 k-points) to 19 s (bands at 320 k-points) on 16 vCPUs (AMD EPYC), summing to 51 s.", "BoltzTraP2, band interpolation and Boltzmann transport, 3 runs (6 atoms, 10 bands): from 6 s (45 irreducible k-points) to 9 s (256 irreducible k-points) on 4 vCPUs (AMD EPYC), summing to 22 s.", "Together these used 18 vCPU-minutes."]}}